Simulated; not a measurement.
{"formula": "Ba2TmNbO6", "space_group": "Fm-3m", "property": "point defect", "of": {"defect": "W on Nb's site"}, "method": {"name": "HSE06 supercell at one k-point, with the atoms held where r²SCAN left them after a search in PBEsol, and corrected for its size", "program": "VASP 6.6.1, with our DFT code for the band gap and the permittivities, and pydefect 0.10.1 for the correction"}, "notes": ["VASP then ran HSE06 on four of the defect's structures and on the perfect cell, with the atoms held. Those are the states that were stable in r²SCAN or might become so, with any other spin that lay lowest in PBEsol but that neither of the two could hold, and the hybrid hasn't tested any other charge. The valence-band top is the perfect cell's highest level, moved by r²SCAN's step from its k-point to the true top, and the gap of 4.5 eV is HSE06's by our DFT code. The 4f electrons of Tm are held in the core, so any band edge, level or trapping that they would bring is left out.", "Where W has a partly filled d or f shell, its levels are less sure, since its structures and spins come from semilocal functionals, and a hybrid too can misplace such a shell.", "Each charge's spin was chosen at a k-point that splits degenerate levels, and in PBEsol unless another came close there, so a higher one may be the true one. Only the nearest neighbours are listed, so longer bonds may be left out.", "Spin–orbit coupling is left out, though it is strong in the 5d shell of W, so any level or spin that involves that shell is less sure.", "The remaining notes are on the crystal's structure and ground state.", "Tm is calculated as trivalent, with its 4f electrons held in the core, so their moment and levels are left out. Its PAW file is pslibrary's, regenerated with an added f projector that was set by agreement with VASP.", "Tm's empty 4f level may really lie below the conduction band, and narrow the gap.", "The gap in r²SCAN is usually too narrow, unless a real 4f level lies inside it."], "caution": "Some of these results are doubtful; see the notes after them.", "values": {"host_band_gap_eV": 4.5, "stable_charges": [1, 0, -1], "transition_levels": [{"charges": "+1/0", "above_valence_band_eV": 3.66, "below_conduction_band_eV": 0.83}, {"charges": "0/-1", "above_valence_band_eV": 4.19, "below_conduction_band_eV": 0.31}]}, "structure": {"cell": {"a": 8.396}, "sites": [["Ba", "8c", 0.25, 0.25, 0.25], ["Tm", "4a", 0, 0, 0], ["Nb", "4b", 0.5, 0.5, 0.5], ["O", "24e", 0.2622, 0, 0]], "relaxed_in": "r²SCAN", "starting_structure": "a calculated one from the Materials Project"}, "ground_state": {"method": "r²SCAN", "program": "our DFT code", "energy_above_hull_meV_per_atom": 0, "magnetic_order_without_4f_moments": "none"}, "notes_on_the_results": {"notes": ["Charges from +1 to −3 were calculated, in a supercell of 60 atoms whose images lie 10.3 Å apart. There, at one mean-value k-point, away from Γ, VASP relaxed 17 defect structures with PBEsol, and then, with r²SCAN, the best at each charge that the defect held. A relaxation stops, often at its first step in the second functional, once it is predicted to gain under 4 meV more in the first or 8 meV in the second, and that gain is counted. One that runs out of steps may have up to 50 meV left. The size correction (after Kumagai and Oba) uses a static permittivity of 45.", "As the Fermi level rises through the gap, the defect's charge goes from +1 to 0, then −1. (+1/0) lies 3.66 eV above the valence-band top and 0.83 eV below the conduction-band bottom. (0/−1) lies 4.19 eV above the valence-band top and 0.31 eV below the conduction-band bottom.", "Counting from the valence-band top, the study from r²SCAN's energies, in the same gap, has (+1/0) at 3.52 eV; (0/−1) unsettled at 4.48 eV. That study's energy at a charge of 0 isn't plain r²SCAN's, whose self-interaction tends to spread a carrier. The trapped electron's energy is taken from its orbital, as calculated in the same structure without that carrier.", "At a charge of +1, it has 6 O at 1.93 Å, where Nb had 6 O at 2.00 Å. At a charge of 0, with one unpaired electron and 81% of the atoms' spin on one W, it has 6 O at 1.93 to 2.00 Å, where Nb had 6 O at 2.00 Å. At a charge of −1, with two unpaired electrons and 82% of the atoms' spin on one W, it has 6 O at 2.00 to 2.05 Å, where Nb had 6 O at 2.00 Å.", "With self-interaction taken out, the study in r²SCAN traps an electron 0.98 eV from the conduction-band bottom, at a charge of 0. Methods can differ by half an eV or more on such a carrier, even on one structure.", "In the study in r²SCAN, the last electron at a charge of −1 is bound hardly more deeply, if at all, than one that traps itself in the perfect crystal, which gains 0.18 eV with its self-interaction avoided. So it may belong or pass to the host, and that charge may not be stable. In such a compound of Nb, HSE06's gap may be too wide as well as too narrow, and the levels' depths err with it.", "Another form of this crystal is 1 meV per atom lower, so this one may be unstable to a distortion that this supercell can't hold."], "on_the_method": {"known_error": "Twenty donors' levels were 0.13 eV from measured ones on average, but the eight deeper than 0.1 eV were 0.3 off and the worst 1.2."}}, "run_times": {"this_property": ["Our DFT code, r²SCAN single point (10 atoms, 4×4×4 k-mesh): 6 s on 4 vCPUs (AMD EPYC).", "Our DFT code, HSE06 single point (10 atoms, 4×4×4 k-mesh): 11 s on 16 vCPUs (AMD EPYC).", "Our DFT code, r²SCAN single point with band energies (10 atoms, 5×5×5 k-mesh, bands at 4 k-points): 5 s on 4 vCPUs (AMD EPYC).", "Our DFT code, r²SCAN DFPT Γ-point phonons, permittivity and Born charges with their ground state (10 atoms, 4×4×4 k-mesh, 4×4×4 k-mesh for the field's response in a reduced basis, 8×8×8 k-mesh for the sum of the electric susceptibility): 3.4 min on 4 vCPUs (AMD EPYC).", "pydefect, finite-size charge corrections, 24 runs: 2 to 3 s each on 4 vCPUs (AMD EPYC), summing to 67 s.", "Its runs, timed or not, include those on the perfect crystal, and the semilocal search for the defect's structures."]}}